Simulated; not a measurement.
{"formula": "AgZnInTe3", "space_group": "Cm", "property": "point defect", "of": {"defect": "Sr on Ag's site"}, "method": {"name": "HSE06 supercell at one k-point, with the atoms held where r²SCAN+rVV10 left them after a search in PBEsol, and corrected for its size", "program": "VASP 6.6.1, with our DFT code for the band gap and the permittivities, and pydefect 0.10.1 for the correction", "known_error": "Twenty donors' levels were 0.13 eV from measured ones on average, but the eight deeper than 0.1 eV were 0.3 off and the worst 1.2."}, "notes": ["Charges from +1 to −1 were calculated, in a supercell of 48 atoms whose images lie 10.9 Å apart. There, at one mean-value k-point, away from Γ, VASP relaxed twelve defect structures with PBEsol, and then, with r²SCAN+rVV10, the best at each charge that the defect held. A relaxation stops, often at its first step in the second functional, once it is predicted to gain under 4 meV more in the first or 8 meV in the second, and that gain is counted. One that runs out of steps may have up to 50 meV left. The size correction (after Kumagai and Oba) uses a static permittivity of 11.3 to 12.0 by axis.", "Only the nearest neighbours are listed, so longer bonds may be left out.", "A shallow level's depth isn't the hybrid's own, since the model takes its mass and permittivity from the study in r²SCAN.", "The remaining notes are on the crystal's structure and ground state.", "r²SCAN+rVV10 puts Cu's and Ag's filled d levels too high, so such a compound's gap is typically 0.6 to 1.1 eV too narrow, and can close.", "With spin–orbit coupling a gap in r²SCAN+rVV10 is usually too narrow, so it needn't be nearer the real one than the gap without."], "caution": "Some of these results are doubtful; see the notes after them.", "structure": {"cell": {"a": 14.823, "b": 4.45, "c": 6.367, "beta": 115.52}, "sites": [["Ag", "2a", 0, 0, 0], ["Zn", "2a", 0.3389, 0, 0.3382], ["In", "2a", 0.6688, 0, 0.6552], ["Te", "2a", 0.1746, 0, 0.9364], ["Te", "2a", 0.4945, 0, 0.2489], ["Te", "2a", 0.8377, 0, 0.5656]], "relaxed_in": "r²SCAN+rVV10", "starting_structure": "a calculated one, made by putting other elements into a structure from the Materials Project or the Crystallography Open Database and relaxing it with the learned potential PET-OMat"}, "values": {"host_band_gap_eV": 1.02, "stable_charges": [1, 0], "transition_levels": [{"charges": "+1/0", "above_valence_band_eV": 1.01, "below_conduction_band_eV": 0.01, "kind": "shallow donor"}]}, "ground_state": {"method": "r²SCAN+rVV10", "program": "our DFT code", "energy_above_hull_meV_per_atom": 14, "magnetic_order": "none"}, "notes_on_the_results": {"notes": ["VASP then ran HSE06 on three of the defect's structures and on the perfect cell, with the atoms held. Those are the states that were stable in r²SCAN or might become so, and the hybrid hasn't tested any other charge. The valence-band top is the perfect cell's highest level, moved by r²SCAN's step from its k-point to the true top, and the gap of 1.0 eV is HSE06's by our DFT code. These values leave out spin–orbit coupling, which narrows the ground state's gap by 0.12 eV.", "As the Fermi level rises through the gap, the defect's charge goes from +1 to 0. (+1/0) is shallow: no deeper state of its electron was found, and a hydrogen-like model with a calculated band mass of 0.11 free-electron masses binds it by roughly 0.011 eV. No negative state was found to be stable in the gap (though the crossing (+1/−1) lies only 0.36 eV inside the conduction band).", "Counting from the valence-band top, the study from r²SCAN+rVV10's energies, in the same gap, has (+1/0) shallow, about 0.011 eV from the conduction-band bottom by a hydrogen-like model.", "At a charge of +1, it has 4 Te at 3.08 to 3.12 Å, where Ag had 4 Te at 2.75 to 2.79 Å.", "At a charge of −1 at least one starting structure didn't settle, or rearranged the whole cell, and is left out."]}, "run_times": {"this_property": ["Our DFT code, r²SCAN single point, 2 runs (6 atoms): 9 s (48 k-points) and 20 s (192 k-points) on 4 vCPUs (AMD EPYC).", "Our DFT code, r²SCAN single point with band energies (6 atoms, 135 k-points, bands at 164 k-points): 15 s on 16 vCPUs (AMD EPYC).", "Our DFT code, r²SCAN single point with band energies, 2 runs (6 atoms, 135 k-points): 21 s (bands at 16 k-points) and 30 s (bands at 4 k-points) on 4 vCPUs (AMD EPYC).", "Our DFT code, HSE06 single point with band energies (6 atoms, 72 k-points, bands at 1 k-point): 72 s on 16 vCPUs (AMD EPYC).", "Our DFT code, HSE06 single point (6 atoms, 72 k-points): 63 s on 16 vCPUs (AMD EPYC).", "Our DFT code, r²SCAN DFPT Γ-point phonons, permittivity and Born charges with their ground state (6 atoms, 192 k-points, further k-points of its own for the field's response): 1.7 min on 16 vCPUs (AMD EPYC).", "pydefect, finite-size charge corrections, 21 runs: 2 to 3 s each on 4 vCPUs (AMD EPYC), summing to 46 s.", "Its runs, timed or not, include those on the perfect crystal, and the semilocal search for the defect's structures."]}}